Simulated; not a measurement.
{"formula": "KTl2TaS4", "space_group": "Pmn2_1", "property": "relaxed structure and formation energy", "method": {"name": "r²SCAN+rVV10", "program": "our DFT code"}, "notes": ["A learned potential took the relaxation's first steps, and DFT finished it. No distortion of lower symmetry was looked for, except any that an order of spins or orbitals brings, so the crystal may be unstable against one.", "The values with spin–orbit coupling rest on a further run, with no atom moved. All the others leave it out. In our tests on six compounds, our DFT code and VASP differed by 0.01 eV per atom on average in the coupling's effect on the formation energy.", "The hull is built from a list of measured and predicted phases of these elements, in the same method. Most of those were relaxed by a learned potential and then loosely by DFT, which in a few left the potential's cell as it was.", "In our tests the cohesive energies of 22 transition metals missed by 0.4 eV per atom on average, and a compound carries its elements' errors in proportion.", "Without spin–orbit coupling, which lowers free atoms of Tl, Pb, Bi and Po, the cohesive energy is too high.", "A label such as S1 counts that element's sites, in the structure's order.", "The formation energy is relative to bcc K, hcp Tl, bcc Ta and orthorhombic S₈.", "Our list of phases has no other structure of this formula, so none was compared.", "The gap in r²SCAN+rVV10 is typically 20 to 30% too narrow, by our tests.", "With spin–orbit coupling a gap in r²SCAN+rVV10 is usually too narrow, so it needn't be nearer the real one than the gap without."], "values": {"formation_energy_eV_per_atom": -0.959, "energy_above_hull_meV_per_atom": 61, "cohesive_energy_eV_per_atom": 4.24, "band_gap_eV": 2.39, "gap_is_direct": false, "least_direct_gap_eV": 2.49, "density_g_per_cm3": 4.98, "volume_Å3_per_atom": 31.53, "magnetic_order": "none", "formation_energy_with_spin_orbit_eV_per_atom": -0.922, "band_gap_with_spin_orbit_eV": 2.13, "least_direct_gap_with_spin_orbit_eV": 2.23, "dimensions_of_bonding": 3, "is_polar": true, "nearest_neighbours_Å": {"Ta–S": 2.26, "Tl–S": 2.85, "K–S": 3.07}, "neighbours": {"K": "5 S (1 at 3.07, 3 at 3.17 and 1 at 3.22 Å)", "Tl": "4 S at 2.85 to 3.21 Å and 1 Tl at 3.41 Å [TlS₄, all to one side, with angles of 73 to 154°; 1 more S at 3.44 Å]", "Ta": "4 S (1 at 2.26 and 3 at 2.29 Å) [TaS₄ tetrahedron, angles 104 to 115°]", "S1": "1 Ta at 2.26 Å and 2 K at 3.17 and 3.22 Å", "S2": "1 Ta at 2.29 Å, 2 Tl at 2.85 Å and 1 K at 3.07 Å", "S3": "1 Ta at 2.29 Å, 3 Tl (1 at 3.13, 1 at 3.18 and 1 at 3.21 Å) and 1 K at 3.17 Å"}, "shortest_distances_of_other_pairs_Å": {"Tl–Ta": 3.82, "K–Ta": 3.91}, "lowest_mixture_of_other_formulas": [{"formula": "Tl3TaS4", "space_group": "I-43m", "share_of_atoms": 0.667, "formation_energy_eV_per_atom": -0.79, "structure_is_from": "the Materials Project"}, {"formula": "K3TaS4", "space_group": "Pnma", "share_of_atoms": 0.333, "formation_energy_eV_per_atom": -1.481, "structure_is_from": "the Materials Project"}], "energy_above_that_mixture_meV_per_atom": 61}, "structure": {"cell": {"a": 8.642, "b": 9.368, "c": 6.232}, "sites": [["K", "2a", 0, 0.0997, 0], ["Tl", "4b", 0.1973, 0.3441, 0.4784], ["Ta", "2a", 0, 0.7899, 0.5803], ["S", "2a", 0, 0.0249, 0.4961], ["S", "2a", 0, 0.7738, 0.9462], ["S", "4b", 0.224, 0.6772, 0.4814]], "relaxed_in": "r²SCAN+rVV10", "before_relaxation": {"source": "a calculated one from the Alexandria database", "space_group": "Pmn2_1", "cell": {"a": 8.959, "b": 9.439, "c": 6.404}, "sites": [["K", "2a", 0, 0.106, 0], ["Tl", "4b", 0.2055, 0.3399, 0.4741], ["Ta", "2a", 0, 0.7943, 0.5868], ["S", "2a", 0, 0.0279, 0.498], ["S", "2a", 0, 0.7806, 0.9454], ["S", "4b", 0.2168, 0.6809, 0.4898]]}}, "notes_on_the_results": {"notes": ["Through its 4 S, Tl shares edges with 2 Tl and 1 Ta, and corners with 3 Tl (Tl–S–Tl 134 to 154°) and 2 Ta. Through its 4 S, Ta shares edges with 2 Tl, and corners with 4 Tl. That count leaves out K.", "No moments survive from a start with parallel spins.", "The band gap is indirect, from Γ to the zone-boundary point k = (0.5, 0, 0.5). The least direct gap lies at the zone-boundary point k = (0.5, 0, 0.5). Here k is in the reciprocal axes of the conventional cell."], "on_the_method": {"known_error": "On compounds with a large volume per atom in our tests, it missed measured formation enthalpies by 0.06 eV per atom and volumes by 1.7% on average. Its competing phases and elements may have used any of our builds. Put on one zero, their energies agreed within 0.13 meV per atom in nine of ten, but about one magnetic run in fifty ended in another state."}}, "run_times": {"relaxation_and_ground_state": ["The learned potential PET-MAD, first guess at the structure, which DFT may not use (16 atoms): 9 s on 4 vCPUs (Intel Xeon).", "Our DFT code, r²SCAN+rVV10 single point, 2 runs (16 atoms): 19 s (16 k-points) and 36 s (24 k-points, spin-polarised) on 4 vCPUs (Intel Xeon).", "Our DFT code, r²SCAN+rVV10 relaxation, 2 runs (16 atoms): 15 s (72 k-points, 2 steps) and 16 s (24 k-points, 8 steps) on 16 vCPUs (Intel Xeon).", "Our DFT code, r²SCAN+rVV10 single point with band energies, 2 runs (16 atoms, 24 k-points): 11 s (bands at 18 k-points) and 14 s (bands at 57 k-points) on 16 vCPUs (Intel Xeon).", "Our DFT code, r²SCAN+rVV10+SOC single point with band energies, 2 runs (16 atoms, 16 k-points): 33 s (with a search for the band edges over many further k-points) and 34 s (bands at 13 k-points) on 16 vCPUs (Intel Xeon).", "Together these used 37 vCPU-minutes."]}}